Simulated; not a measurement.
{"formula": "TiVMnN", "space_group": "I4mm", "property": "relaxed structure and formation energy", "method": {"name": "r²SCAN", "program": "dft", "known_error": "On magnetic metals in our tests, it missed measured formation enthalpies by 0.08 eV per atom and volumes by 2% on average. Its competing phases and elements may have used any of our builds. Put on one zero, their energies agreed within 0.13 meV per atom in nine of ten, but about one magnetic run in fifty ended in another state."}, "notes": ["A learned potential took the relaxation's first steps, and DFT finished it. No distortion of lower symmetry was looked for, except any that an order of spins or orbitals brings, so the crystal may be unstable against one.", "The hull is built from a list of measured and predicted phases of these elements, in the same method. Most of those were relaxed by a learned potential and then loosely by DFT, which in a few left the potential's cell as it was.", "In our tests the cohesive energies of 22 transition metals missed by 0.4 eV per atom on average, and a compound carries its elements' errors in proportion.", "The states at the Fermi level are averaged over about 0.1 eV.", "Our list of phases has no other structure of this formula, so none was compared.", "r²SCAN can give a metal moments that are too large, or that the real one lacks, and can choose the wrong order."], "structure": {"cell": {"a": 3.027, "c": 10.148}, "sites": [["Ti", "2a", 0, 0, 0], ["V", "2a", 0, 0, 0.3106], ["Mn", "2a", 0, 0, 0.6936], ["N", "2a", 0, 0, 0.5065]], "relaxed_in": "r²SCAN", "before_relaxation": {"source": "a calculated one from the Alexandria database", "space_group": "I4mm", "cell": {"a": 2.975, "c": 10.078}, "sites": [["Ti", "2a", 0, 0, 0], ["V", "2a", 0, 0, 0.2983], ["Mn", "2a", 0, 0, 0.6824], ["N", "2a", 0, 0, 0.4915]]}}, "values": {"formation_energy_eV_per_atom": -0.987, "energy_above_hull_meV_per_atom": 97, "cohesive_energy_eV_per_atom": 5.33, "band_gap_eV": 0.0, "states_at_fermi_level_per_eV_per_atom": 0.45, "unenhanced_sommerfeld_coefficient_mJ_per_K2_per_mol_of_atoms": 1.06, "density_g_per_cm3": 5.99, "volume_Å3_per_atom": 11.62, "magnetic_order": "ferrimagnetic", "kind_of_order_is_decided_in_this_method": true, "net_moment_μB_per_formula_unit": 0.68, "dimensions_of_bonding": 3, "is_polar": true, "nearest_neighbours_Å": {"Mn–N": 1.9, "V–N": 1.99, "Ti–N": 2.14}, "neighbours": {"Ti": "4 N at 2.14 Å, 5 V (4 at 2.88 and 1 at 3.15 Å), 5 Mn (4 at 2.91 and 1 at 3.11 Å) and 4 Ti at 3.03 Å", "V": "1 N at 1.99 Å, 4 Mn at 2.45 Å, 5 Ti (4 at 2.88 and 1 at 3.15 Å) and 4 V at 3.03 Å", "Mn": "1 N at 1.90 Å, 4 V at 2.45 Å, 5 Ti (4 at 2.91 and 1 at 3.11 Å) and 4 Mn at 3.03 Å", "N": "1 Mn at 1.90 Å, 1 V at 1.99 Å and 4 Ti at 2.14 Å [NMnVTi₄ octahedron]"}, "lowest_mixture_of_other_formulas": [{"formula": "VMn", "space_group": "Pm-3m", "share_of_atoms": 0.5, "formation_energy_eV_per_atom": -0.224, "structure_is_from": "the Materials Project"}, {"formula": "TiN", "space_group": "Fm-3m", "share_of_atoms": 0.5, "formation_energy_eV_per_atom": -1.943, "structure_is_from": "the Materials Project"}], "energy_above_that_mixture_meV_per_atom": 97}, "notes_on_the_results": {"notes": ["Through its 4 N, Ti shares edges with 4 Ti, and corners with 4 Ti (Ti–N–Ti 176°). That count leaves out V and Mn.", "The formation energy is relative to ω-Ti (lower in r²SCAN than its usual form), bcc V, antiferromagnetic δ-Mn (lower in r²SCAN than its usual form) and N₂ molecules."]}, "run_times": {"relaxation_and_ground_state": ["The learned potential PET-OMat, first guess at the structure, which DFT may not use (4 atoms): 12 s on 4 vCPUs (Intel Xeon).", "r²SCAN single point, 4 runs (spin-polarised): from 20 s (4 atoms, 243 k-points) to 1.8 min (8 atoms, 512 k-points, light settings) on 4 vCPUs (AMD EPYC), summing to 3.7 min.", "r²SCAN single point, 2 runs (8 atoms, 576 k-points, spin-polarised, light settings): 2.6 to 2.8 min each on 16 vCPUs (AMD EPYC).", "r²SCAN relaxation, 2 runs (4 atoms, 8 steps): 15 s (800 k-points) and 26 s (972 k-points, spin-polarised) on 4 vCPUs (AMD EPYC).", "r²SCAN relaxation, 3 runs (spin-polarised): from 12 s (8 atoms, 392 k-points, 7 steps) to 22 s (4 atoms, 4,608 k-points, 6 steps) on 16 vCPUs (AMD EPYC), summing to 55 s.", "r²SCAN single point, 11 runs (light settings): from 6 s (4 atoms, 972 k-points, spin-polarised) to 32 s (8 atoms, 400 k-points, spin-polarised) on 4 vCPUs (AMD EPYC), summing to 2.4 min.", "r²SCAN single point, 4 runs (spin-polarised): from 13 s (16 atoms, 486 k-points) to 19 s (16 atoms, 256 k-points, light settings) on 16 vCPUs (AMD EPYC), summing to 63 s.", "r²SCAN single point with band energies (4 atoms, 4,608 k-points, bands at 387 k-points, spin-polarised): 14 s on 16 vCPUs (AMD EPYC).", "Together these used 2.5 vCPU-hours."]}}